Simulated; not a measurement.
{"formula": "Ag2CoScF7", "space_group": "Imma", "property": "surface energy and band edges", "of": {"face": "(0 0 1)", "terminations": ["2 Ag (out of Ag2Co2), with 2 F at 0.16 Å and 4 F at 1.45 Å beneath it as cut", "F, with 2 Co (out of Ag2Co2) at 0.68 Å and 2 F at 0.84 Å beneath it as cut"]}, "method": {"name": "r²SCAN+U (U = 2.3 eV on Co) on a slab", "program": "dft"}, "notes": ["The cut isn't flat, but goes round some atoms.", "The cut breaks 15.2 Ag–F (2.34 to 2.85 Å) and 5.1 Co–F (2.04 Å) bonds per nm², for the two new faces together.", "The slab's two sides differ, so its energy and stress are their means, and any pair of numbers is in the order of the terminations.", "With a U, the d or f electrons at a face may have several states, and no other was sought.", "The slab is bare and stoichiometric. A learned potential (PET-OMat) chose its cut.", "The remaining notes are on the crystal's structure and ground state.", "In our tests on five chlorides and bromides, the gap in r²SCAN with a U was up to 1.5 eV too narrow. We have tested no fluoride, whose gap may be several eV too narrow.", "r²SCAN+U can choose the wrong magnetic order, or give one to a crystal that really has none."], "caution": "Some of these results are doubtful; see the notes after them.", "values": {"mean_surface_energy_J_per_m2": null, "ionisation_energy_eV": null, "electron_affinity_eV": null}, "structure": {"cell": {"a": 7.486, "b": 10.544, "c": 7.804}, "sites": [["Ag", "4a", 0, 0, 0], ["Ag", "4c", 0.25, 0.25, 0.25], ["Co", "4d", 0.25, 0.25, 0.75], ["Sc", "4b", 0, 0, 0.5], ["F", "4e", 0, 0.25, 0.8369], ["F", "8h", 0, 0.0941, 0.271], ["F", "16j", 0.1982, 0.1186, 0.5646]], "relaxed_in": "r²SCAN+U (U = 2.3 eV on Co)", "starting_structure": "a calculated one from the Materials Cloud three-dimensional crystals database, as copied in the data set Massive Atomic Diversity", "slab": {"atoms": 110, "thickness_A": 19.5, "surface_cell": {"a": 7.49, "b": 10.54, "gamma": 90.0}}}, "ground_state": {"method": "r²SCAN+U", "program": "dft", "energy_above_hull_meV_per_atom": 19, "magnetic_order": "antiferromagnetic"}, "notes_on_the_results": {"notes": ["As cut, the slab has an electric field inside, from a polar cut or from charge that passes between its sides, and it wasn't relaxed. Another termination of this face needn't have one. Such a field tilts a slab's levels, and makes its energy depend on its thickness. So its figures are unreliable, and none is given as a value."], "on_the_method": {"known_error": "None applies, since it gives no value."}}, "run_times": {"this_property": ["The learned potential PET-OMat, first guess at the structure, which DFT may not use (22 atoms): 8 s on 4 vCPUs (AMD EPYC).", "The learned potential PET-OMat, screening and relaxations of candidate slabs, 4 runs: from 2.9 min (at most 96 atoms, 1 face) to 14 min (at most 96 atoms, 11 faces) on 16 vCPUs (AMD EPYC), summing to 24 min.", "r²SCAN+U single point, 10 runs (spin-polarised): from 20 s (22 atoms, 42 k-points) to 14 min (132 atoms, 6 k-points, cell with vacuum) on 16 vCPUs, summing to 40 min.", "r²SCAN+U single point, 2 runs (22 atoms, 36 k-points, spin-polarised): 48 to 70 s each on 4 vCPUs (Intel Xeon).", "r²SCAN+U relaxation in a fixed cell, 7 runs (spin-polarised): from 81 s (22 atoms, 36 k-points, 6 steps) to 38 min (88 atoms, 6 k-points, cell with vacuum, 20 steps) on 16 vCPUs (Intel Xeon), summing to 91 min.", "r²SCAN+U single point, with its SCF unconverged, 2 runs (66 atoms, 64 k-points, spin-polarised, cell with vacuum): 1.9 to 3.7 h each on 32 vCPUs (Intel Xeon).", "r²SCAN+U single point, out of memory (66 atoms, 64 k-points, spin-polarised, cell with vacuum): 20 s on 32 vCPUs (Intel Xeon).", "r²SCAN+U single point with band energies (110 atoms, 6 k-points, bands at 17 k-points, spin-polarised, cell with vacuum): 13 min on 16 vCPUs (Intel Xeon).", "r²SCAN+U single point with band energies (22 atoms, 3×3×3 k-mesh, bands at 1 k-point, spin-polarised): 24 s on 4 vCPUs (Intel Xeon).", "HSE06 single point with band energies (22 atoms, 3×3×3 k-mesh, bands at 1 k-point, spin-polarised): 66 s on 16 vCPUs (AMD EPYC).", "Together these used 224 vCPU-hours.", "These runs were for 5 cuts of its faces together."]}}